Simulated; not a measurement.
{"formula": "HfMn2Pt9", "space_group": "P4/mmm", "property": "vacancy", "of": {"defect": "Mn vacancy", "charge": 0}, "method": {"name": "r²SCAN supercell, relaxed in a fixed cell", "program": "dft", "known_error": "In 25 pure metals the vacancy's energy was 0.3 eV from the measured one on average and up to 1.1 eV off; no alloy or metallic compound was checked, and of magnetic compounds only two oxides, whose O vacancies were 0.3 and 0.9 eV too high."}, "notes": ["It is in a ferromagnetic supercell of 96 atoms that repeats every 11.2 Å.", "In the compound the chemical potential of Mn is at most its element's, and wherever it is lower, the vacancy costs less by as much.", "The values leave out spin–orbit coupling.", "The remaining notes are on the crystal's structure and ground state.", "r²SCAN can give a metal moments that are too large, or that the real one lacks, and can choose the wrong order."], "values": {"formation_energy_with_its_atom_put_in_its_element_eV": 2.81, "the_same_with_no_atom_moved_eV": 2.87, "element_as": "antiferromagnetic δ-Mn (space group Im-3m, lower in r²SCAN than its usual form)", "change_of_net_moment_muB": -5.6}, "structure": {"cell": {"a": 3.948, "c": 11.817}, "sites": [["Hf", "1a", 0, 0, 0], ["Mn", "2g", 0, 0, 0.3385], ["Pt", "1c", 0.5, 0.5, 0], ["Pt", "2e", 0, 0.5, 0.5], ["Pt", "2h", 0.5, 0.5, 0.3348], ["Pt", "4i", 0, 0.5, 0.17]], "relaxed_in": "r²SCAN", "starting_structure": "a calculated one from the Alexandria database"}, "ground_state": {"method": "r²SCAN", "program": "dft", "energy_above_hull_meV_per_atom": 8, "magnetic_order": "ferromagnetic"}, "notes_on_the_results": {"notes": ["Relaxing moves the nearest atoms: 12 Pt by 0.03 Å inwards on average.", "A learned potential (PET-OMat) gave DFT its first guess, and found no other low minimum by pushing the atoms around this vacancy."]}, "run_times": {"this_property": ["The learned potential PET-OMat, relaxations of a supercell with a vacancy (95 atoms, 1 defect position): 36 s on 16 vCPUs (AMD EPYC).", "r²SCAN relaxation in a fixed cell, 2 runs (3×3×3 k-mesh, spin-polarised): 7.0 min (95 atoms, 3 steps) and 7.0 min (96 atoms, 4 steps) on 16 vCPUs (Intel Xeon).", "r²SCAN single point, 3 runs (spin-polarised): from 23 s (12 atoms, 768 k-points) to 14 min (95 atoms, 96 k-points) on 16 vCPUs (Intel Xeon), summing to 21 min.", "r²SCAN single point (12 atoms, 216 k-points, spin-polarised): 38 s on 4 vCPUs (Intel Xeon).", "Together these used 9.4 vCPU-hours.", "Its runs, timed or not, include those on the perfect crystal, but not any shared ones behind its element's energy."]}}